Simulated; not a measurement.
{"formula": "Sc4AgInAl2", "space_group": "R-3m", "property": "orbital make-up of the electronic states", "method": {"name": "r²SCAN, with Löwdin's projections of the states", "program": "our DFT code", "known_error": "In our tests on 61 crystals, our DFT code and VASP agreed within 0.05 eV on a centre and 1 point on a share nine times in ten, but another choice of orbitals often changes a share by 10 to 60% of itself, and typically moves a centre by 0.1 eV, or by 0.3 for an early metal's d and 0.7 for a metal's p."}, "notes": ["Our DFT code projects the states on free atoms' orbitals, made orthogonal by Löwdin's method, and our own script averages over energy, so counts and shares are approximate.", "A shell's centre is the mean energy of the middle 80% of its filled states, over all its element's atoms, and its marks are the means around their 10% and 90% points. Its count includes its share of the bonds, so a formally empty shell has one too.", "Energies are from the Fermi level, and states are counted down to −12 eV, or −17 for Sc 3d, In 5s, In 5p and Al 3p. A shell may have gaps between its marks, so its centre is a mean and needn't be a level. Weight in a distant band can pull a mark far out, and the centre too.", "Densities of states are of both spins, and are converged to about 5%, except beside narrow peaks and in dips. Those at the Fermi level are averaged over about 0.1 eV, so beside a steep edge they take in its tail.", "The rest of the states lies in shells that aren't named, such as most elements' outer s, or in no orbital, as between the atoms. Most metals' empty p shells aren't projected on, so their neighbours' counts and shares take in part of that weight.", "The d shell of Sc is wide enough to take in part of the neighbours' states, so its weight in the filled states and at the Fermi level can be too high.", "These states are calculated without spin–orbit coupling, which would split In 5p."], "values": {"filled_shells": {"Sc 3d": {"electrons_per_atom": 1.9, "centre_eV": -1.74, "lower_mark_eV": -4.9, "upper_mark_eV": -0.2}, "Ag 4d": {"electrons_per_atom": 9.7, "centre_eV": -5.27, "lower_mark_eV": -5.6, "upper_mark_eV": -4.6}, "In 5s": {"electrons_per_atom": 1.2, "centre_eV": -6.27, "lower_mark_eV": -8.0, "upper_mark_eV": -3.3}, "In 5p": {"electrons_per_atom": 2.5, "centre_eV": -2.82, "lower_mark_eV": -6.0, "upper_mark_eV": -0.9}, "Al 3p": {"electrons_per_atom": 2.6, "centre_eV": -2.34, "lower_mark_eV": -5.4, "upper_mark_eV": -0.7}}, "states_at_the_fermi_level_per_eV_per_atom": 0.74, "mean_states_per_eV_per_atom_in_ranges_from_the_fermi_level": {"−1.5 to 0 eV": 0.57, "−0.3 to 0 eV": 0.59, "0 to 0.3 eV": 0.8, "0 to 1.5 eV": 1.09}, "shares_at_the_fermi_level_percent": {"Sc 3d": 78, "Al 3p": 7, "In 5p": 5, "Ag 4d": 3, "the rest": 7}, "states_at_the_fermi_level_per_eV_per_atom_of_its_element": {"Sc 3d": 1.15, "Ag 4d": 0.2, "In 5s": 0.009, "In 5p": 0.29, "Al 3p": 0.22}}, "structure": {"cell": {"a": 4.862, "c": 23.897}, "sites": [["Sc", "6c", 0, 0, 0.1223], ["Sc", "6c", 0, 0, 0.3727], ["Ag", "3a", 0, 0, 0], ["In", "3b", 0, 0, 0.5], ["Al", "6c", 0, 0, 0.2506]], "relaxed_in": "r²SCAN", "starting_structure": "a calculated one from the Alexandria database"}, "ground_state": {"method": "r²SCAN", "program": "our DFT code", "energy_above_hull_meV_per_atom": 37, "magnetic_order": "none"}, "notes_on_the_results": {"notes": ["Within 1.5 eV of the Fermi level the density of states, per eV and atom and averaged over about 0.1 eV, is highest (1.65) at +1.40 eV. Within 1.5 eV of the Fermi level it is lowest (0.47) at the lower end of that range."]}, "run_times": {"this_property": ["Our DFT code, r²SCAN single point with density of states (8 atoms, 9×9×9 k-mesh, 16×16×16 k-mesh for the density of states): 21 s on 16 vCPUs (AMD EPYC)."]}}